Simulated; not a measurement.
{"formula": "Cu3VSe4", "space_group": "P-43m", "property": "lattice thermal conductivity", "of": {"temperature_K": 300}, "method": {"name": "the phonons' Boltzmann equation with three-phonon, four-phonon and isotope scattering, and wave-like tunnelling between branches, on forces from r²SCAN", "program": "The DFT code, phono3py 4.13 and FourPhonon 1.3, with our own scripts for the force constants", "known_error": "In our test of r²SCAN near 300 K on 44 crystals that are bonded in three dimensions, it lay typically 13% above single crystals' measured values and 50% above polycrystals', and one in ten was off by a factor of 2."}, "notes": ["The crystal is taken as perfectly ordered, and any mixing of its elements on one kind of site, as in a solid solution, would usually lower the conductivity, and greatly if their masses differ widely.", "The conductivity is a mean over directions, for the perfect lattice as it is at 0 K, whether or not that survives to this temperature.", "The force constants were fitted to the forces in 78 randomly displaced supercells, with Born charges found by perturbation theory with r²SCAN.", "The strongest bonds set the cubic forces' share, which says little of a loosely held atom.", "The carriers' medians are weighted by the heat that each mode carries, and that of the free path needn't be the product of the other two. These medians follow whichever modes still carry the heat, so more scattering can raise them.", "Branches are counted from the lowest at each wavevector.", "The phonons' mesh has 1,331 wavevectors, and a listed mode's share of the heat is that of all its equivalent wavevectors together. The modes nearest Γ also stand for the longer waves that the mesh misses, so their shares, and those of the lowest frequencies, depend on the mesh.", "Tunnelling between branches is in the conductivity, and is left out of the shares of the heat and of the medians.", "The grains' walls are taken to scatter every phonon.", "Wavevectors q are in the reciprocal axes of the conventional cell.", "The remaining notes are on the crystal's structure and ground state.", "r²SCAN puts Cu's and Ag's filled d levels too high, so such a compound's gap is typically 0.6 to 1.1 eV too narrow, and can close."], "caution": "Some of these results are doubtful; see the notes after them.", "values": {"conductivity_W_per_m_K": 7.1, "isotopically_pure_conductivity_W_per_m_K": 7.2, "conductivity_in_100_nm_grains_W_per_m_K": 3.4, "frequency_below_which_heat_is_carried_in_100_nm_grains_cm-1": {"50%": 48, "90%": 82}, "percent_of_heat_by_the_lowest_three_branches_in_100_nm_grains": 82, "lattice_thermal_diffusivity_mm2_per_s": 4.0, "isochoric_heat_capacity_MJ_per_m3_K": 1.78, "heat_carriers": {"median_free_path_nm": 110, "median_speed_km_per_s": 1.8, "median_lifetime_ps": 56, "percent_of_heat_capacity_that_carries_half_the_heat": 0.99}, "frequency_below_which_heat_is_carried_cm-1": {"50%": 42, "90%": 68}, "percent_of_heat_by_frequency_cm-1": {"0 to 20": 10, "20 to 30": 28, "30 to 40": 9, "40 to 50": 20, "50 to 60": 17, "60 to 70": 7, "70 to 80": 3, "80 to 90": 2, "over 90": 3}, "percent_of_heat_by_branch": {"1": 25, "2": 29, "3": 36, "4": 4, "5": 2, "6": 1, "7 to 24": 3}, "modes_that_carry_the_most_heat": [{"branch": 3, "at": "q = (1/11, 0, 0)", "equivalent_wavevectors": 6, "frequency_cm-1": 21, "speed_km_per_s": 3.7, "lifetime_ps": 190, "percent_of_heat": 7.4}, {"branch": 3, "at": "q = (2/11, 1/11, 0)", "equivalent_wavevectors": 24, "frequency_cm-1": 42, "speed_km_per_s": 3.1, "lifetime_ps": 59, "percent_of_heat": 4.4}, {"branch": 1, "at": "q = (2/11, 1/11, 0)", "equivalent_wavevectors": 24, "frequency_cm-1": 23, "speed_km_per_s": 1.8, "lifetime_ps": 150, "percent_of_heat": 3.9}, {"branch": 2, "at": "q = (1/11, 1/11, 0)", "equivalent_wavevectors": 12, "frequency_cm-1": 18, "speed_km_per_s": 2.3, "lifetime_ps": 150, "percent_of_heat": 3.8}, {"branch": 3, "at": "q = (1/11, 1/11, 0)", "equivalent_wavevectors": 12, "frequency_cm-1": 27, "speed_km_per_s": 3.3, "lifetime_ps": 60, "percent_of_heat": 3.2}, {"branch": 1, "at": "q = (1/11, 1/11, 0)", "equivalent_wavevectors": 12, "frequency_cm-1": 15, "speed_km_per_s": 1.9, "lifetime_ps": 170, "percent_of_heat": 3.0}, {"branch": 3, "at": "q = (2/11, 2/11, 1/11)", "equivalent_wavevectors": 24, "frequency_cm-1": 53, "speed_km_per_s": 2.6, "lifetime_ps": 62, "percent_of_heat": 3.0}, {"branch": 3, "at": "q = (2/11, 1/11, 1/11)", "equivalent_wavevectors": 24, "frequency_cm-1": 45, "speed_km_per_s": 3.0, "lifetime_ps": 40, "percent_of_heat": 2.6}], "heat_capacity_weighted_anharmonic_linewidth_percent_of_frequency": 1.3, "cubic_forces_at_classical_thermal_displacements_percent_of_harmonic": 19, "four_phonon_percent_of_heat_carrying_phonons_scattering": 13, "tunnelling_percent_of_conductivity": 1}, "measured": ["The measured thermal conductivity of the lattice is 7.07 W/(m K), at 323 K, by laser flash, on a polycrystal (Caro-Campos et al., Chemistry of Materials, 2024).", "Defects scatter too, so a real sample's value tends to lie below a perfect crystal's.", "Measured: thermal conductivity 4.27 W/(m K) (295 K, laser flash).", "Measured: thermal conductivity 7.07 W/(m K) (polycrystal, 99% dense, 323 K, less the electrons' part, laser flash with Dulong-Petit heat capacity)."], "structure": {"cell": {"a": 5.582}, "sites": [["Cu", "3c", 0, 0.5, 0.5], ["V", "1b", 0.5, 0.5, 0.5], ["Se", "4e", 0.2573, 0.2573, 0.2573]], "relaxed_in": "r²SCAN", "starting_structure": "a calculated one from the Materials Project"}, "ground_state": {"method": "r²SCAN", "program": "dft", "energy_above_hull_meV_per_atom": 0, "magnetic_order": "none"}, "notes_on_the_results": {"notes": ["The conductivity would be 16% higher without four-phonon scattering, and 2% lower in the relaxation-time approximation.", "Our own correction for the longest sound waves, which phono3py's mesh samples poorly, gives 10% of the conductivity.", "By the fitted force constants, the lowest optical mode at Γ is 76 cm⁻¹, with 58% of its kinetic energy on Cu and 42% on Se; and the lowest mode of the waves that double the cell, at X, is 39 cm⁻¹, moving the atoms mostly across the wavevector, with 56% of its kinetic energy on Se and 37% on Cu. Under 40 cm⁻¹ the fit can be off by tens of cm⁻¹, and can hide a weak instability.", "A separate calculation of its harmonic spectrum, by frozen waves, found no imaginary mode at its own wavevectors."]}, "run_times": {"this_property": ["Drawing of randomly displaced supercells: 2 s on 4 vCPUs (AMD EPYC).", "r²SCAN single point, 30 runs: from 12 s (40 atoms, 2×2×2 k-mesh) to 32 s (40 atoms, 18 k-points) on 16 vCPUs (AMD EPYC), summing to 8.5 min.", "r²SCAN single point, 52 runs: from 18 s (24 atoms, 2×2×2 k-mesh) to 51 s (32 atoms, 12 k-points) on 4 vCPUs (AMD EPYC), summing to 27 min.", "r²SCAN DFPT permittivity and Born charges with their ground state (8 atoms, 128 k-points, further k-points of its own for the field's response): 27 s on 4 vCPUs (AMD EPYC).", "phono3py and FourPhonon, phonon Boltzmann transport with three-phonon scattering and randomly sampled four-phonon processes, after a fit of force constants to given forces (8 atoms, 1,331 three-phonon q-points): 58 s on 16 vCPUs (AMD EPYC).", "Together these used 4.4 vCPU-hours."]}}